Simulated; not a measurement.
{"formula": "NiZnGa", "space_group": "Pmmm", "property": "electric field gradients and quadrupole couplings", "method": {"name": "r²SCAN", "program": "our DFT code", "known_error": "In our tests on 74 crystals, 83 quadrupole couplings of various elements lay typically 10% from the measured ones, and within 25% four times in five, though small ones can be far off."}, "notes": ["The gradients are for atoms at rest. Vzz is the tensor's principal value of largest size. A coupling is the size of eQVzz/h, for the isotope's tabulated quadrupole moment Q (Stone, IAEA, INDC(NDS)-0833, 2021).", "The gradient at Ni is less sure than the known error says. In our repeats of gradients over 0.3 × 10²¹ V/m² that passed our other checks, our DFT code's and VASP's sizes differed by over a quarter at 17 of 48 sites of Ni and 12 of 44 of Ir, against 4% of all others."], "caution": "Some of these results are doubtful; see the notes after them.", "structure": {"cell": {"a": 2.594, "b": 4.057, "c": 4.208}, "sites": [["Ni", "1a", 0, 0, 0], ["Zn", "1d", 0.5, 0, 0.5], ["Ga", "1f", 0.5, 0.5, 0]], "relaxed_in": "r²SCAN", "starting_structure": "a calculated one from the Alexandria database"}, "values": {"sites": {"Ni": {"Vzz_1e21_V_per_m2": 2.33, "asymmetry": 1.0, "isotope": "61Ni", "quadrupole_coupling_size_MHz": 9.11, "highest_NQR_line_MHz": 5.26}, "Zn": {"Vzz_1e21_V_per_m2": 10.7, "asymmetry": 0.42, "isotope": "67Zn", "quadrupole_coupling_size_MHz": 31.5, "highest_NQR_line_MHz": 9.16}, "Ga": {"Vzz_1e21_V_per_m2": 16.2, "asymmetry": 0.59, "Vzz_axis": "along c", "isotope": "69Ga", "quadrupole_coupling_size_MHz": 66.8, "highest_NQR_line_MHz": 35.3}}}, "ground_state": {"method": "r²SCAN", "program": "our DFT code", "energy_above_hull_meV_per_atom": 50, "magnetic_order": "none"}, "notes_on_the_results": {"notes": ["By Löwdin's projections, Ga's p orbital along the axis of Vzz holds 0.75 electrons, and the two across it 0.94 each on average. These counts move charge from anions to cations, so they compare only between sites with like neighbours, and to about 0.03 electron. In our tests an imbalance of under 0.2 electron followed the gradient poorly.", "At Ni and Zn, a coarser mesh of k-points may change the gradient by up to a quarter, or by 0.04 × 10²¹ V/m² where it is small.", "Where the asymmetry is near 1, Vzz's sign and axis say little.", "The remaining notes are on the crystal's structure and ground state.", "Another structure of this formula, one from Alexandria in space group P4_2/mmc, lies 8 meV per atom below the crystal."]}, "run_times": {"this_property": ["Our DFT code, r²SCAN single point with electric field gradients (3 atoms, 22,320 k-points): 50 s on 16 vCPUs (Intel Xeon).", "Our DFT code, r²SCAN single point with electric field gradients (3 atoms, 8,624 k-points): 27 s on 4 vCPUs (Intel Xeon).", "Our DFT code, r²SCAN single point (3 atoms, 4,752 k-points): 28 s on 4 vCPUs (Intel Xeon).", "Together these used 17 vCPU-minutes."]}}